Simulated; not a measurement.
{"film": "amorphous Ga–Zn oxide (Ga:Zn = 5:1)", "defect": "none", "method": "Plane-wave PAW DFT in VASP 6.6.1, with the potentials In_d, Ga_d_GW, Zn, O and H, at 450 eV, in a periodic amorphous cell of about 72 metal atoms, made self-consistent at the one k-point (¼, ¼, ¼). Each run begins with a rough one in PBEsol, which in a charged cell gives a BRMIX warning, as it starts from neutral atoms. Every run is a single point at a structure that r²SCAN relaxed in our DFT code, in a cell that a learned potential had quenched. r²SCAN and LAK are meta-GGAs, and HSE06 is a screened hybrid. A shift is a core electron's binding energy, as XPS sees it, less its element's mean in the perfect cell. An initial-state shift has no hole, and is that of the depth of r²SCAN's 1s level, for the metals too. A shift with the hole comes from the cost in total energy of taking an electron from one atom's O 1s, In 3d, Ga 2p or Zn 2p shell and out of the cell, while the valence electrons relax, without spin, and the atoms and the other core electrons are held. That cost less the 1s level's depth is set against its mean over eight O, or two atoms of that metal, drawn at random from the perfect cell, and the difference is added to the initial-state shift. So a cell's drawn atoms of one element have the same mean shift in every method, and the methods' agreement on the metals is partly by construction. The crystals were relaxed in r²SCAN in VASP, and then run likewise. In, Ga and Zn count as bonded to O within 2.65, 2.35 and 2.5 Å, and to H within 2.45, 2.2 and 2.25, and H to O within 1.3.", "film's_making": "The film is modelled by 8 cubic, periodic and stoichiometric cells of 174 atoms, with no surface and no hydrogen of their own. A learned potential cooled each from a melt, at 10 K/ps from 1,900 to 700 K, at no pressure. r²SCAN relaxed the cells to zero pressure, though a cube keeps a shear stress of about 1 GPa, and aged them: it put a vacancy (neutral, and +2) or a proton at each O, or a hydride beside each metal atom, relaxed, undid that and relaxed again, and kept any form that was over 0.04 eV lower with no O–O or metal–metal bond. A wider search can still find lower ones. A sputtered or ALD film isn't made so, and its structure may differ.", "known_errors": "An initial-state shift can have the wrong sign beside a defect: in our first 450 or so defects, r²SCAN's hole added 0.4 to 1.0 eV at a hydroxyl, and took 0.3 to 1.0 eV from a metal with trapped electrons, 0.2 ± 0.1 from a hydride's metal and 0.1 ± 0.2 from an O beside a vacancy. Beside a charged defect that was alone, with no free carriers, the shifts would be roughly 0.2 eV higher for each positive charge and lower for each negative one, which can be 100% of them, and that isn't added. The few drawn atoms leave the zero of the shifts with a hole unsure by about 0.04 eV, or 8% of a shift of 0.5 eV. In five defects' cells, a cutoff of 600 eV or four k-points moved r²SCAN's shifts by at most 0.01 eV, or 2% of their mean size. Between gases, such shifts were within about 5% of those of PySCF with all electrons, though each metal had only two or three gases. No larger cell was tried, and no second code has repeated a film.", "lab_check": "Against hydroxyls' measured O 1s shifts in eight crystalline hydroxides and oxyhydroxides, r²SCAN's were 14% (0.16 eV) off on average, mostly too small, which passes our bar of 25%. LAK's and HSE06's were 12% off. In amorphous InGaZnO₄, ZnGa₂O₄ and ZnAl₂O₄, seven separations of O 1s from a metal's line, less the same in that metal's own oxide, were 92% (0.23 eV) off in r²SCAN, which misses that bar, though the sources themselves scatter by 0.1 to 0.3 eV. The shifts of metal–metal bonds in GaSe and InSe had the right sign and were 33% too small, but are too few for a test. No shift at a vacancy or a hydride was checked.", "series": "XPS shifts: perfect cells of amorphous Ga–Zn oxide (Ga:Zn = 5:1)", "cell": {"name": "cell 6", "atoms": "Ga60 Zn12 O102", "side_Å": 12.78, "film's_density_g/cm³": 5.2}, "atoms": [{"line": "Ga 2p of atom 2", "neighbours": "O at 1.91, 1.92, 1.92, 1.94 and 2.07 Å; nearest metal Ga at 2.78 Å", "initial-state_shift_in_r²SCAN_eV": -0.05, "shift_with_the_hole_eV": {"r²SCAN": -0.04, "LAK": -0.03, "HSE06": -0.04}}, {"line": "Ga 2p of atom 36", "neighbours": "O at 1.85, 1.87, 1.92, 1.96 and 2.07 Å; nearest metal Ga at 2.89 Å", "initial-state_shift_in_r²SCAN_eV": -0.34, "shift_with_the_hole_eV": {"r²SCAN": -0.36, "LAK": -0.37, "HSE06": -0.36}}, {"line": "Zn 2p of atom 60", "neighbours": "O at 1.91, 1.96, 2.02 and 2.05 Å; nearest metal Ga at 2.72 Å", "initial-state_shift_in_r²SCAN_eV": 0.07, "shift_with_the_hole_eV": {"r²SCAN": 0.04, "LAK": 0.01, "HSE06": 0.04}}, {"line": "Zn 2p of atom 71", "neighbours": "O at 2.01, 2.03, 2.06, 2.15 and 2.38 Å; nearest metal Zn at 2.98 Å", "initial-state_shift_in_r²SCAN_eV": -0.01, "shift_with_the_hole_eV": {"r²SCAN": 0.02, "LAK": 0.05, "HSE06": 0.02}}, {"line": "O 1s of atom 72", "neighbours_(and_how_many_O_each_metal_has)": "Ga at 1.85 Å (4 O), Ga at 1.85 Å (4 O), Zn at 1.99 Å (5 O)", "initial-state_shift_in_r²SCAN_eV": -0.06, "shift_with_the_hole_eV": {"r²SCAN": 0.0, "LAK": -0.01, "HSE06": 0.01}}, {"line": "O 1s of atom 84", "neighbours_(and_how_many_O_each_metal_has)": "Zn at 1.89 Å (3 O), Ga at 1.91 Å (5 O), Ga at 1.94 Å (6 O)", "initial-state_shift_in_r²SCAN_eV": -1.05, "shift_with_the_hole_eV": {"r²SCAN": -1.1, "LAK": -1.11, "HSE06": -1.15}}, {"line": "O 1s of atom 86", "neighbours_(and_how_many_O_each_metal_has)": "Ga at 1.81 Å (4 O), Ga at 1.96 Å (5 O), Ga at 2.00 Å (5 O)", "initial-state_shift_in_r²SCAN_eV": 0.01, "shift_with_the_hole_eV": {"r²SCAN": 0.02, "LAK": 0.02, "HSE06": 0.02}}, {"line": "O 1s of atom 89", "neighbours_(and_how_many_O_each_metal_has)": "Ga at 1.83 Å (4 O), Ga at 1.88 Å (5 O), Zn at 2.04 Å (5 O), Ga at 2.13 Å (5 O)", "initial-state_shift_in_r²SCAN_eV": -0.02, "shift_with_the_hole_eV": {"r²SCAN": -0.02, "LAK": -0.06, "HSE06": -0.03}}, {"line": "O 1s of atom 95", "neighbours_(and_how_many_O_each_metal_has)": "Ga at 1.85 Å (4 O), Ga at 1.89 Å (5 O), Ga at 2.06 Å (6 O)", "initial-state_shift_in_r²SCAN_eV": -0.42, "shift_with_the_hole_eV": {"r²SCAN": -0.43, "LAK": -0.43, "HSE06": -0.44}}, {"line": "O 1s of atom 110", "neighbours_(and_how_many_O_each_metal_has)": "Ga at 1.82 Å (4 O), Ga at 1.95 Å (4 O), Zn at 1.99 Å (4 O)", "initial-state_shift_in_r²SCAN_eV": -0.06, "shift_with_the_hole_eV": {"r²SCAN": -0.12, "LAK": -0.12, "HSE06": -0.12}}, {"line": "O 1s of atom 143", "neighbours_(and_how_many_O_each_metal_has)": "Ga at 1.83 Å (4 O), Ga at 1.92 Å (5 O), Ga at 2.05 Å (5 O)", "initial-state_shift_in_r²SCAN_eV": -0.1, "shift_with_the_hole_eV": {"r²SCAN": -0.11, "LAK": -0.09, "HSE06": -0.11}}, {"line": "O 1s of atom 144", "neighbours_(and_how_many_O_each_metal_has)": "Ga at 1.87 Å (4 O), Ga at 1.89 Å (4 O), Ga at 1.91 Å (4 O)", "initial-state_shift_in_r²SCAN_eV": 0.76, "shift_with_the_hole_eV": {"r²SCAN": 0.83, "LAK": 0.87, "HSE06": 0.88}}], "initial-state_shifts_of_all_its_atoms_in_r²SCAN_eV": {"Ga": {"atoms": 60, "standard_deviation": 0.28, "least": -0.81, "most": 0.62, "mean_by_neighbours,_where_three_or_more_have_them": {"the 43 with 4 O": 0.06, "the 14 with 5 O": -0.17, "the 3 with 6 O": -0.1}}, "Zn": {"atoms": 12, "standard_deviation": 0.29, "least": -0.49, "most": 0.38, "mean_by_neighbours,_where_three_or_more_have_them": {"the 6 with 4 O": 0.08, "the 4 with 5 O": -0.06}}, "O": {"atoms": 102, "standard_deviation": 0.44, "least": -1.05, "most": 1.24, "mean_by_neighbours,_where_three_or_more_have_them": {"the 28 with Ga2Zn": -0.15, "the 3 with Ga2Zn2": -0.11, "the 60 with Ga3": 0.14, "the 3 with Ga3Zn": -0.01, "the 5 with GaZn2": -0.52}}}, "mean_binding_energy_of_O_1s_less_a_metal_line's,_less_the_same_in_its_crystalline_oxide_eV": {"Ga 2p, against β-Ga₂O₃": {"r²SCAN": -0.13, "LAK": -0.13, "HSE06": -0.13}, "Zn 2p, against ZnO": {"r²SCAN": 0.13, "LAK": 0.13, "HSE06": 0.17}}, "mean_seconds_for_one_hole_on_16_vCPUs,_with_the_last_two_starting_from_r²SCAN's_orbitals": {"the start in PBEsol": 317, "r²SCAN": 464, "LAK": 384, "HSE06": 3252}, "run_times": ["r²SCAN ground state, with core levels and field gradients, in VASP (174 atoms): 408 s on 16 vCPUs (AMD EPYC).", "single points with a core hole in r²SCAN, then LAK, then HSE06, in VASP, 12 runs (174 atoms): 2,661 to 6,844 s each on 16 vCPUs (AMD EPYC, Intel Xeon).", "LAK ground state, with core levels and field gradients, in VASP (174 atoms): 816 s on 16 vCPUs (AMD EPYC).", "HSE06 ground state, with core levels and field gradients, in VASP (174 atoms): 3,808 s on 16 vCPUs (Intel Xeon)."]}